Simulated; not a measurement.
{"formula": "LaAu5S4", "space_group": "P-1", "property": "orbital make-up of the electronic states", "method": {"name": "r²SCAN, with Löwdin's projections of the states", "program": "our DFT code", "known_error": "In our tests on 61 crystals, our DFT code and VASP agreed within 0.05 eV on a centre and 1 point on a share nine times in ten, but another choice of orbitals often changes a share by 10 to 60% of itself, and typically moves a centre by 0.1 eV, or by 0.3 for an early metal's d and 0.7 for a metal's p."}, "notes": ["Our DFT code projects the states on free atoms' orbitals, made orthogonal by Löwdin's method, and our own script averages over energy, so counts and shares are approximate.", "A shell's centre is the mean energy of the middle 80% of its filled states, over all its element's atoms, and its marks are the means around their 10% and 90% points. Its count includes its share of the bonds, so a formally empty shell has one too.", "Energies are from the valence-band top, and states are counted down to −12 eV, or −17 for La 5d and S 3p. A shell may have gaps between its marks, so its centre is a mean and needn't be a level. Weight in a distant band can pull a mark far out, and the centre too.", "The shares of the highest filled and the lowest empty state are means over any states that are degenerate with them. Those within 0.3 eV can differ, since a flatter band nearby can outweigh that state.", "The d shell of La is wide enough to take in part of the neighbours' states, so its weight in the filled states can be too high.", "The f shell of La is empty in the free atom, so its count is mixed in from other states, and its weight in the filled states depends much on the projection.", "r²SCAN puts the empty f levels of La too low, so their share of the lowest empty states can be too high.", "These states are calculated without spin–orbit coupling, which would split Au 5d.", "The remaining notes are on the crystal's structure and ground state.", "The gap in r²SCAN is typically 20 to 30% too narrow, by our tests.", "With spin–orbit coupling a gap in r²SCAN is usually too narrow, so it needn't be nearer the real one than the gap without."], "caution": "Some of these results are doubtful; see the notes after them.", "structure": {"cell": {"a": 4.51, "b": 7.112, "c": 7.604, "alpha": 74.98, "beta": 88.55, "gamma": 86.12}, "sites": [["La", "1a", 0, 0, 0], ["Au", "1b", 0, 0, 0.5], ["Au", "2i", 0.1697, 0.5159, 0.7952], ["Au", "2i", 0.4412, 0.2674, 0.5114], ["S", "2i", 0.1875, 0.2289, 0.2496], ["S", "2i", 0.4939, 0.2425, 0.8207]], "relaxed_in": "r²SCAN", "starting_structure": "a calculated one from the Alexandria database"}, "values": {"filled_shells": {"La 5d": {"electrons_per_atom": 1.6, "centre_eV": null, "lower_mark_eV": null, "upper_mark_eV": -1.3}, "La 4f": {"electrons_per_atom": 0.2, "centre_eV": -1.91, "lower_mark_eV": -4.7, "upper_mark_eV": -0.6}, "Au 5d": {"electrons_per_atom": 9.6, "centre_eV": -3.62, "lower_mark_eV": -5.5, "upper_mark_eV": -1.9}, "S 3p": {"electrons_per_atom": 4.7, "centre_eV": -3.72, "lower_mark_eV": -6.5, "upper_mark_eV": -1.1}}, "shares_within_0.3_eV_of_the_valence_band_top_percent": {"Au 5d": 45, "S 3p": 36, "La 5d": 3, "La 4f": 2, "the rest": 14}, "shares_within_0.3_eV_of_the_conduction_band_bottom_percent": {"La 5d": 36, "S 3p": 9, "Au 5d": 5, "La 4f": 5, "the rest": 46}, "shares_of_the_highest_filled_state_percent": {"Au 5d": 45, "S 3p": 40, "La 5d": 3, "La 4f": 2, "the rest": 11}, "shares_of_the_lowest_empty_state_percent": {"La 5d": 31, "S 3p": 8, "Au 5d": 5, "La 4f": 2, "the rest": 53}}, "ground_state": {"method": "r²SCAN", "program": "our DFT code", "energy_above_hull_meV_per_atom": 89, "magnetic_order": "none"}, "notes_on_the_results": {"notes": ["Part of La 5d lies far down, among the s bands, which pull its lower mark down to −11.8 eV, and can pull its centre too, which comes out at −4.12 eV, so neither is given as a value.", "The rest of the states lies in shells that aren't named, such as most elements' outer s, or in no orbital, as between the atoms. At the conduction-band bottom it is so large that the named shells are a poor description. Most metals' empty p shells aren't projected on, so their neighbours' counts and shares take in part of that weight."]}, "run_times": {"this_property": ["Our DFT code, r²SCAN single point with density of states (10 atoms, 96 k-points, 832-point k-mesh for the density of states): 39 s on 16 vCPUs (AMD EPYC)."]}}